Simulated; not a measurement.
{"material": "amorphous Ta₇₇Ga₁₈Nb₅ oxide", "family": "optical oxide films and glasses", "design": {"base": "Ta", "second": "Nb", "second_percent": 5, "third": "Ga", "third_percent": 18, "fourth": null, "fourth_percent": 0}, "nominal_atomic_percent": {"Ga": 5.42, "Nb": 1.51, "O": 69.88, "Ta": 23.19}, "method": "One cell of this glass, which learned potentials quenched from the melt and DFT then relaxed. One cell's values scatter about the glass's. Springs kept the hot anions from pairing. So fast a quench leaves more disorder than a real glass has, and the composition may really crystallise or unmix. VASP then calculated the cells in r²SCAN+rVV10 at one k-point, without spin. A cell counts as relaxed if no force is over 0.15 eV/Å. A learned potential proposes how the ions follow a strain or a field, and directions in which it slides are pinned. That can leave one cell's modulus a fifth too high. The moduli are Voigt's averages, an upper bound. Neighbours are counted within 1.32 times the cation's usual distance to its three nearest anions, and their means are over the cations. The mean bond length averages each kind of bond's median. The formation energy is from the elements' crystals and molecules, whose runs had their own cutoff and k-meshes, with no correction. The electrons' responses are plain r²SCAN's. The spectrum is of independent electrons on a finer mesh, with the empty bands raised by HSE06's shift. Tauc's line is fitted where α is 30,000 to 200,000 per cm, and no gap is given where it ends well below the cells' lowest transitions. The index is at 633 nm, from ε∞ in a finite field, with that spectrum's dispersion.", "check_against_measurements": {"summary": "Against measurements on dense films and bulk glasses of oxides and oxynitrides, this method's mean error, and its root-mean-square error in a change, were: density 1% low and 5% (45 cases); Young's modulus 18% low and 21% (29 cases); index 1% high and 3% (34 cases); dielectric constant κ 3% low and 37% (76 cases); Tauc gap 13% low and 23% (31 cases, and 1 with no value). Over amorphous materials of all sorts, they were 1% high and 2% for 50 bond lengths, and 1% high and 13% for 53 coordination numbers. No formation energy or thermal conductivity was compared.", "properties": {"density": {"bar": "met", "least_change_taken_as_resolved": "12%"}, "Young's modulus": {"bar": "missed, with an error in a change of 21% (23% among films), against a bar of 11% and 64% for predicting no change", "least_change_taken_as_resolved": "26%"}, "refractive index": {"bar": "missed, with an error in a change of 4.1% among films, against a bar of 3.5% and 19% for predicting no change", "least_change_taken_as_resolved": "7%"}, "dielectric constant κ": {"bar": "missed, with an error in a change of 37% (45% among films), against a bar of 15% and 90% for predicting no change", "least_change_taken_as_resolved": "57%"}, "Tauc gap": {"bar": "missed, with an error in a change of 23%, against a bar of 9% and 39% for predicting no change", "least_change_taken_as_resolved": "26%"}, "mean bond length": {"bar": "missed, with an error in a change of 2.7% among films, against a bar of 2% and 22% for predicting no change", "least_change_taken_as_resolved": "4%"}, "mean coordination number": {"bar": "missed, with an error in a change of 13% (15% among films), against a bar of 10% and 69% for predicting no change", "least_change_taken_as_resolved": "17%"}}}, "atoms_in_the_cell": {"Ga": 6, "Nb": 1, "O": 69, "Ta": 23}, "density_g_per_cm3": 6.692, "youngs_modulus_gpa": 76.812, "mean_coordination": 5.367, "mean_bond_length_angstrom": 1.942, "formation_energy_ev_per_atom": -2.838, "static_dielectric_constant": 13.111, "refractive_index": 1.989, "tauc_gap_ev": 4.658, "bulk_modulus_gpa": 61.535, "shear_modulus_gpa": 29.727, "electronic_dielectric_constant": 3.809, "hse06_gap_between_levels_at_gamma_ev": 4.414, "failures": [], "structure_from_the_learned_potential": {"cubic_cell_side_angstrom": 11.319, "positions_angstrom": {"Ga": [[5.36, 10.72, 10.401], [1.872, 8.419, 4.034], [3.351, 1.136, 1.192], [7.886, 7.191, 4.016], [7.986, 4.948, 10.727], [8.573, 0.064, 6.933]], "Nb": [[10.873, 5.867, 4.937]], "O": [[10.993, 0.935, 4.611], [2.22, 5.4, 10.904], [3.978, 10.59, 9.201], [0.667, 0.33, 11.09], [8.18, 5.449, 7.615], [7.898, 10.061, 7.948], [6.873, 0.321, 3.238], [3.25, 10.601, 0.654], [10.277, 10.881, 6.725], [6.334, 8.885, 9.808], [5.838, 2.814, 4.306], [4.63, 3.814, 0.037], [2.196, 9.024, 2.273], [8.809, 10.836, 10.367], [4.198, 4.962, 3.352], [5.908, 8.619, 3.016], [0.001, 6.955, 0.467], [1.554, 10.449, 7.803], [1.717, 0.471, 2.124], [9.646, 5.502, 10.112], [3.16, 8.297, 7.382], [9.032, 6.051, 4.895], [2.393, 2.447, 0.122], [10.939, 9.702, 1.571], [3.751, 3.076, 5.879], [9.257, 7.851, 8.784], [3.545, 7.688, 4.486], [10.058, 3.921, 7.906], [11.185, 4.132, 0.664], [9.262, 7.485, 2.715], [3.789, 7.995, 9.985], [7.341, 0.315, 5.611], [8.705, 8.387, 0.016], [1.472, 9.184, 10.485], [4.335, 5.326, 9.167], [6.681, 6.181, 10.526], [7.377, 2.031, 0.246], [5.731, 7.316, 7.769], [1.946, 3.169, 3.749], [9.999, 2.126, 10.522], [0.644, 7.03, 4.039], [7.452, 3.459, 9.572], [2.172, 0.724, 5.034], [5.654, 9.922, 0.695], [4.488, 2.789, 9.045], [5.305, 9.488, 5.821], [6.462, 0.736, 9.577], [8.552, 4.545, 1.089], [0.883, 3.416, 9.801], [8.522, 1.603, 8.116], [8.606, 2.508, 3.068], [8.3, 2.84, 5.776], [1.086, 9.625, 5.152], [0.391, 5.797, 8.802], [10.607, 4.582, 3.407], [0.539, 4.466, 5.973], [4.049, 1.997, 2.608], [7.807, 8.982, 4.547], [4.783, 1.096, 0.012], [5.968, 6.928, 5.022], [0.689, 1.799, 7.158], [6.187, 3.741, 7.187], [4.485, 10.497, 3.361], [4.26, 7.39, 1.704], [2.498, 3.964, 8.146], [11.047, 2.076, 1.875], [6.839, 6.141, 2.783], [10.734, 6.79, 6.65], [4.087, 5.749, 6.456]], "Ta": [[5.717, 2.506, 10.555], [5.145, 6.648, 3.219], [8.053, 3.511, 7.485], [1.157, 1.438, 3.679], [1.364, 10.118, 0.799], [0.303, 5.451, 10.684], [9.783, 3.622, 2.116], [0.609, 3.534, 7.607], [4.603, 7.751, 6.194], [9.833, 6.189, 8.169], [4.334, 4.161, 7.297], [7.361, 1.813, 4.3], [3.052, 3.897, 10.121], [4.363, 9.349, 1.897], [8.138, 9.197, 9.539], [6.324, 10.081, 4.286], [10.016, 8.109, 1.23], [3.886, 3.24, 3.955], [5.287, 6.986, 9.527], [2.682, 9.355, 8.9], [0.381, 2.144, 0.032], [0.71, 11.137, 6.184], [8.324, 1.299, 10.089]]}}, "structure_relaxed_by_dft": {"cubic_cell_side_angstrom": 11.275, "positions_angstrom": {"Ga": [[5.326, 10.676, 10.353], [1.869, 8.384, 3.994], [3.339, 1.088, 1.193], [7.798, 7.131, 4.092], [7.97, 4.944, 10.694], [8.511, 0.069, 6.894]], "Nb": [[10.818, 5.864, 4.91]], "O": [[10.921, 0.963, 4.571], [2.244, 5.409, 10.879], [3.963, 10.552, 9.123], [0.681, 0.321, 11.015], [8.161, 5.464, 7.604], [7.887, 10.024, 7.951], [6.841, 0.327, 3.22], [3.235, 10.517, 0.589], [10.224, 10.86, 6.676], [6.295, 8.858, 9.773], [5.81, 2.856, 4.274], [4.633, 3.815, 0.061], [2.213, 8.965, 2.227], [8.816, 10.784, 10.371], [4.138, 4.941, 3.326], [5.865, 8.562, 3.028], [11.25, 6.914, 0.546], [1.541, 10.432, 7.756], [1.715, 0.416, 2.099], [9.643, 5.468, 10.077], [3.101, 8.238, 7.315], [8.968, 5.968, 4.932], [2.397, 2.433, 0.111], [10.895, 9.65, 1.584], [3.709, 3.024, 5.874], [9.29, 7.851, 8.797], [3.537, 7.634, 4.437], [10.035, 3.94, 7.881], [11.185, 4.103, 0.686], [9.189, 7.448, 2.799], [3.753, 7.976, 9.941], [7.231, 0.338, 5.615], [8.629, 8.337, 0.069], [1.418, 9.124, 10.396], [4.329, 5.31, 9.117], [6.668, 6.175, 10.489], [7.386, 2.033, 0.262], [5.711, 7.287, 7.733], [1.893, 3.185, 3.721], [9.977, 2.136, 10.452], [0.599, 7.032, 3.968], [7.431, 3.449, 9.532], [2.152, 0.737, 4.992], [5.657, 9.894, 0.703], [4.486, 2.784, 9.026], [5.258, 9.446, 5.824], [6.451, 0.743, 9.535], [8.539, 4.558, 1.1], [0.885, 3.446, 9.766], [8.497, 1.609, 8.082], [8.571, 2.487, 3.039], [8.302, 2.828, 5.746], [1.075, 9.598, 5.103], [0.437, 5.813, 8.776], [10.573, 4.546, 3.417], [0.554, 4.485, 5.931], [3.996, 1.953, 2.63], [7.755, 8.961, 4.571], [4.781, 1.091, 0.029], [5.961, 6.865, 5.001], [0.692, 1.812, 7.109], [6.183, 3.727, 7.147], [4.45, 10.434, 3.352], [4.293, 7.328, 1.614], [2.498, 3.948, 8.125], [11.015, 2.037, 1.865], [6.823, 6.049, 2.772], [10.715, 6.813, 6.611], [4.071, 5.707, 6.415]], "Ta": [[5.723, 2.508, 10.538], [5.134, 6.594, 3.168], [8.051, 3.519, 7.453], [1.127, 1.446, 3.619], [1.33, 10.056, 0.763], [0.32, 5.455, 10.665], [9.761, 3.602, 2.109], [0.63, 3.552, 7.562], [4.571, 7.699, 6.16], [9.832, 6.19, 8.137], [4.334, 4.125, 7.274], [7.32, 1.829, 4.28], [3.052, 3.898, 10.093], [4.342, 9.281, 1.87], [8.123, 9.156, 9.548], [6.275, 10.058, 4.294], [9.935, 8.061, 1.302], [3.84, 3.225, 3.953], [5.273, 6.983, 9.496], [2.66, 9.31, 8.842], [0.395, 2.144, 0.016], [0.709, 11.113, 6.141], [8.31, 1.281, 10.046]]}}, "run_times": ["melt and quench on the learned potential PET-MAD-S 1.6 (with VASP's single points, to correct its pressure), 6 runs (99 to 100 atoms): 6,770 to 7,978 s each on 4 vCPUs (AMD EPYC).", "r²SCAN+rVV10 relaxation in VASP, 6 runs (99 to 100 atoms): 528 to 2,370 s each on 16 vCPUs (AMD EPYC, Intel Xeon).", "r²SCAN response to a field in VASP, 4 runs (99 to 100 atoms): 1,554 to 4,529 s each on 16 vCPUs (AMD EPYC).", "r²SCAN response to a field in VASP (again, by damped steps, as the Born charges had missed their sum rule) (100 atoms): 4,582 s on 16 vCPUs (AMD EPYC).", "r²SCAN+rVV10 force constants in VASP, 4 runs (99 to 100 atoms): 988 to 1,763 s each on 16 vCPUs (AMD EPYC, Intel Xeon).", "r²SCAN+rVV10 elastic constants in VASP, 6 runs (99 to 100 atoms): 1,269 to 2,173 s each on 16 vCPUs (AMD EPYC).", "HSE06 levels in VASP, 4 runs (99 to 100 atoms): 153 to 599 s each on 16 vCPUs (AMD EPYC, Intel Xeon).", "r²SCAN optical spectrum in VASP, 4 runs (99 to 100 atoms): 547 to 1,072 s each on 16 vCPUs (AMD EPYC, Intel Xeon)."]}